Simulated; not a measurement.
{"formula": "NiCo2O4", "space_group": "Imma", "property": "band gap", "method": {"name": "HSE06, without phonons or spin–orbit coupling", "program": "dft", "known_error": "In our tests on 44 magnetic insulators of 3d metals, HSE06 missed the measured gap, mostly an edge of absorption, by 0.7 eV on average, and was usually too wide."}, "notes": ["Whether the gap is direct is judged in the zone of the magnetic cell, which is twice as large as the crystal's primitive cell and folds its bands.", "If this gap lies between the filled and the empty d levels of Co, HSE06 may overstate it, since in pyrite it sets such levels over 1 eV farther apart than GW does (Zhang and Jiang, 2021, Front. Chem. 9, 747972).", "Excitations within a partly filled d shell can absorb light far below this gap.", "The remaining notes are on the crystal's structure and ground state.", "r²SCAN+U can choose the wrong magnetic order, or give one to a crystal that really has none.", "With a U, an order of the d orbitals can distort a crystal far more than it really does."], "structure": {"cell": {"a": 5.683, "b": 5.911, "c": 7.804}, "sites": [["Ni", "4e", 0, 0.25, 0.6383], ["Co", "4a", 0, 0, 0], ["Co", "4c", 0.25, 0.25, 0.25], ["O", "8h", 0, 0.0377, 0.2427], ["O", "8i", 0.2207, 0.25, 0.0058]], "relaxed_in": "r²SCAN+U (U = 2.4 eV on Ni and 2.3 eV on Co)", "starting_structure": "a calculated one from the Materials Project"}, "values": {"band_gap_eV": 3.32, "gap_type": "indirect", "least_direct_gap_eV": 3.37, "sizes_of_the_largest_moments_within_atomic_spheres_μB": {"Ni": 1.65}}, "ground_state": {"method": "r²SCAN+U", "program": "dft", "energy_above_hull_meV_per_atom": 20, "band_gap_eV": 2.24, "magnetic_order": "antiferromagnetic"}, "notes_on_the_results": {"notes": ["The remaining notes are on the crystal's structure and ground state.", "The crystal's relaxation began in space group C2/c with 14 atoms in the primitive cell, and ended within 0.03 Å of the higher symmetry of space group Imma."]}, "run_times": {"this_property": ["HSE06 single point with band energies (28 atoms, 30 k-points, bands at 7 k-points, spin-polarised): 1.9 min on 16 vCPUs (AMD EPYC)."]}}